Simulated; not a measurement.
{"formula": "Rb3Cu2HgF9", "space_group": "C2", "property": "Bader charges", "method": {"name": "r²SCAN+U (U = 3 eV on Cu), with Bader's analysis of the density", "program": "our DFT code", "known_error": "In our tests on over 100 crystals, our DFT code's and VASP's mean charges of an element differed by 0.01 e in the median, and by about 0.3 e at most, in perchlorates, where our DFT code's match a calculation with all the electrons."}, "notes": ["A Bader charge is not an oxidation state: in a salt it's usually smaller, and in an alloy it also counts how the atoms share the space.", "Our own script averages the atoms' charges, and gives any maximum of the density on a bond between two like atoms of a non-metal or metalloid to those atoms.", "The values leave out spin–orbit coupling.", "The remaining notes are on the crystal's structure and ground state.", "In our tests on five chlorides and bromides, the gap in r²SCAN with a U was up to 1.5 eV too narrow. We have tested no fluoride, whose gap may be several eV too narrow.", "r²SCAN+U can choose the wrong magnetic order, or give one to a crystal that really has none.", "With a U, an order of the d orbitals can distort a crystal far more than it really does."], "values": {"mean_charges_e": {"Rb": 0.91, "Cu": 1.43, "Hg": 1.31, "F": -0.77}, "mean_basin_volumes_Å3": {"Rb": 23.4, "Cu": 8.9, "Hg": 17.1, "F": 13.9}}, "structure": {"cell": {"a": 10.263, "b": 6.065, "c": 7.396, "beta": 91.48}, "sites": [["Rb", "2a", 0, 0, 0], ["Rb", "4c", 0.1683, 0.4871, 0.6694], ["Cu", "4c", 0.162, 0.4937, 0.1552], ["Hg", "2b", 0, 0.9781, 0.5], ["F", "2a", 0, 0.5069, 0], ["F", "4c", 0.0823, 0.2367, 0.3223], ["F", "4c", 0.0871, 0.712, 0.3111], ["F", "4c", 0.1832, 0.9886, 0.6856], ["F", "4c", 0.2392, 0.2827, 0.0028]], "relaxed_in": "r²SCAN+U (U = 3 eV on Cu)", "starting_structure": "a calculated one from the Alexandria database"}, "ground_state": {"method": "r²SCAN+U", "program": "our DFT code", "energy_above_hull_meV_per_atom": 10, "magnetic_order": "antiferromagnetic"}, "notes_on_the_results": {"notes": ["The remaining notes are on the crystal's structure and ground state.", "The crystal's relaxation began in space group P-3m1 with 15 atoms in the primitive cell, and didn't keep that symmetry."]}, "run_times": {"this_property": ["Our DFT code, r²SCAN+U single point with Bader charges (30 atoms, 90 k-points, spin-polarised): 3.5 min on 16 vCPUs (Intel Xeon)."]}}